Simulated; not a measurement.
{"material": "amorphous Ta₀.₉Sc₀.₁O₂.₀₆N₀.₂₃ on GaN", "family": "amorphous insulators on GaN and silicon carbide", "design": {"channel": "GaN", "host": "Ta", "guest": "Sc", "share": 0.1, "nitrogen": 0.1}, "what": "band alignment of amorphous Ta₀.₉Sc₀.₁O₂.₀₆N₀.₂₃ on GaN(0001)", "method": "The line-up is the mean of 10 stacks in r²SCAN, and the insulator's edges are the median of 6 vibrating cells in dielectric-dependent PBE0. All were quenched with the learned potential PET-MAD. The channel's edges are HSE06's, with spin–orbit coupling. The code is our DFT code, but for the channel's lattice and spin–orbit shift and the permittivity, which are VASP's. The interfaces are abrupt, with no interlayer. A stack has a gap if r²SCAN gives it over 0.3 eV at its one k-point. The others are averaged in, and the barriers are unsound if they are the majority. The optical permittivity is from r²SCAN in VASP.", "check_against_measurements": {"summary": "Barriers for holes were compared with 18 photoemission values from three groups, mostly of simple oxides on GaN. A change of insulator within one group's values was 0.63 eV off, against 1.03 eV for predicting no change, but among the metal oxides alone it was hardly better than predicting no change. Barriers for electrons failed the same check (1.6 eV off, no better than no change), and oxynitrides, the interface's own dipole and the other properties are unchecked.", "properties": {"barrier for holes": {"bar": "missed, with an error in a change of 0.63 eV, where 0.5 was allowed and predicting no change gives 1.03", "least_change_taken_as_resolved": "0.65 eV"}}, "failed": {"barrier for electrons": "an error in a change of 1.63 eV, against a bar of 0.50 and 1.60 for predicting no change"}}, "known_limit": "Against 12 measured cases on GaN and SiC, ten of this method's conduction edges were within about 0.8 eV, as often high as low. MgO's was about 3 eV too low, and that of an oxide of Al and Ti 1.5 eV too high. So a change in the barrier for electrons between insulators was no better than predicting none.", "caveats": ["By our own rule, a cell is partly crystallised if its cations' strongest Bragg peak is over half a perfect crystal's. Glassy ones have 0.15 to 0.4 of it, and some lie between.", "The hybrid's gaps of these glasses can miss those of real films by about 2 eV either way. Silica's is 9.9 eV against a measured 8.9 (Afanas'ev and Stesmans, 2000), and MgO's barriers on GaN are 2.3 eV for holes and 0.1 for electrons, against a measured 1.2 and 2.8 (Supardan and colleagues, 2019)."], "against_photoemission": "This very pair wasn't compared. In the check's Ta₂O₅ on GaN, the insulator's conduction edge over the channel's valence edge is 0.78 eV above one group's measured value, and the barrier for holes is 0.44 eV above one group's measured value. Nitrogen moves the valence edge, and this design may miss by another amount.", "percent_of_stacks_with_a_gap": 100.0, "channel_gap_ev": 3.154, "values": {"electron_barrier_ev": 1.212, "hole_barrier_ev": 0.587, "insulator_gap_ev": 4.953, "density_g_cm3": 6.883, "optical_permittivity": 4.237}, "standard_errors_of_sampling": {"electron_barrier_ev": 0.127, "hole_barrier_ev": 0.115, "insulator_gap_ev": 0.111, "density_g_cm3": 0.071, "optical_permittivity": 0.048}, "partly_crystallised_but_counted_with_the_rest": {"stacks": "0 of 10", "cells_of_the_glass": "0 of 6"}, "definitions": "The barrier for holes is the channel's valence edge less the insulator's, and that for electrons is the insulator's conduction edge less the channel's. By our own rule, the glass's valence edge passes over one filled level for every 20 anions, which in oxides usually puts it 0.2 to 0.7 eV under the highest, and with nitrogen can put it further. Its conduction edge passes over up to as many empty levels that are spread over fewer than ten atoms.", "run_times": ["r²SCAN and HSE06 on the channel's crystal in our DFT code (4 atoms): 11 s on 16 vCPUs (Intel Xeon).", "melt, quench and vibrations of the glass with PET-MAD, 6 runs (99 atoms): 1,465 to 2,096 s each on 4 vCPUs (AMD EPYC, Intel Xeon).", "r²SCAN relaxation of the glass in our DFT code, 6 runs (99 atoms): 204 to 441 s each on 16 vCPUs (AMD EPYC, Intel Xeon).", "levels of the glass in our DFT code, once with HSE06 and twice with dielectric-dependent PBE0, 6 runs (99 atoms): 204 to 468 s each on 16 vCPUs (AMD EPYC, Intel Xeon).", "melt and quench of the insulator on the channel with PET-MAD, 10 runs (282 atoms): 781 to 1,865 s each on 16 vCPUs (AMD EPYC, Intel Xeon).", "r²SCAN relaxation of the stack in our DFT code, 10 runs (372 atoms): 482 to 1,042 s each on 16 vCPUs (AMD EPYC, Intel Xeon)."]}